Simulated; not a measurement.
{"formula": "Ca3Au4Zn4", "space_group": "Immm", "property": "relaxed structure and formation energy", "method": {"name": "r²SCAN", "program": "our DFT code", "known_error": "On alloys and other crystals with few anions or none in our tests, it missed measured formation enthalpies by 0.05 eV per atom and volumes by 1.5% on average. Its competing phases and elements may have used any of our builds. Put on one zero, their energies agreed within 0.13 meV per atom in nine of ten, but about one magnetic run in fifty ended in another state."}, "notes": ["A learned potential took the relaxation's first steps, and DFT finished it. No distortion of lower symmetry was looked for, except any that an order of spins or orbitals brings, so the crystal may be unstable against one.", "The values with spin–orbit coupling rest on a further run, with no atom moved. All the others leave it out. In our tests on six compounds, our DFT code and VASP differed by 0.01 eV per atom on average in the coupling's effect on the formation energy.", "The hull is built from a list of measured and predicted phases of these elements, in the same method. Most of those were relaxed by a learned potential and then loosely by DFT, which in a few left the potential's cell as it was.", "In our tests the cohesive energies of 22 transition metals missed by 0.4 eV per atom on average, and a compound carries its elements' errors in proportion.", "The states at the Fermi level are averaged over about 0.1 eV.", "A label such as Ca1 counts that element's sites, in the structure's order.", "The formation energy is relative to fcc Ca, fcc Au and hcp Zn."], "caution": "Some of these results are doubtful; see the notes after them.", "structure": {"cell": {"a": 4.293, "b": 7.285, "c": 14.35}, "sites": [["Ca", "2a", 0, 0, 0], ["Ca", "4j", 0.5, 0, 0.3726], ["Au", "4h", 0, 0.1964, 0.5], ["Au", "4i", 0, 0, 0.2189], ["Zn", "8l", 0, 0.3104, 0.3271]], "relaxed_in": "r²SCAN", "before_relaxation": {"source": "a guess, made by putting other elements into another crystal's structure, and relaxing or resizing it with learned potentials", "space_group": "Immm", "cell": {"a": 4.296, "b": 7.329, "c": 14.391}, "sites": [["Ca", "2a", 0, 0, 0], ["Ca", "4j", 0.5, 0, 0.3734], ["Au", "4h", 0, 0.1963, 0.5], ["Au", "4i", 0, 0, 0.2186], ["Zn", "8l", 0, 0.3085, 0.3262]]}}, "values": {"formation_energy_eV_per_atom": -0.619, "energy_above_hull_meV_per_atom": 0, "cohesive_energy_eV_per_atom": 2.97, "band_gap_eV": 0.0, "states_at_fermi_level_per_eV_per_atom": 0.41, "unenhanced_sommerfeld_coefficient_mJ_per_K2_per_mol_of_atoms": 0.98, "density_g_per_cm3": 8.66, "volume_Å3_per_atom": 20.4, "magnetic_order": "none", "formation_energy_with_spin_orbit_eV_per_atom": -0.634, "band_gap_with_spin_orbit_eV": 0.0, "states_at_fermi_level_with_spin_orbit_per_eV_per_atom": 0.46, "dimensions_of_bonding": 3, "is_polar": false, "nearest_neighbours_Å": {"Au–Zn": 2.62, "Ca–Au": 3.08}, "neighbours": {"Ca1": "6 Au (4 at 3.08 and 2 at 3.14 Å) and 8 Zn at 3.56 Å", "Ca2": "6 Au (2 at 3.08 and 4 at 3.16 Å), 6 Zn (2 at 3.18 and 4 at 3.19 Å) and 1 Ca at 3.66 Å", "Au1": "2 Zn at 2.62 Å, 1 Au at 2.86 Å and 6 Ca (2 at 3.08 and 4 at 3.16 Å)", "Au2": "6 Zn (4 at 2.64 and 2 at 2.74 Å) and 3 Ca (2 at 3.08 and 1 at 3.14 Å)", "Zn": "4 Au (1 at 2.62, 2 at 2.64 and 1 at 2.74 Å), 3 Zn (1 at 2.76 and 2 at 3.21 Å) and 5 Ca (1 at 3.18, 2 at 3.19 and 2 at 3.56 Å)"}, "lowest_mixture_of_other_formulas": [{"formula": "CaAuZn", "space_group": "Pnma", "share_of_atoms": 0.409, "formation_energy_eV_per_atom": -0.66, "structure_is_by_analogy": true}, {"formula": "CaAu2Zn4", "space_group": "P4_2/mnm", "share_of_atoms": 0.318, "formation_energy_eV_per_atom": -0.439, "structure_is_from": "Alexandria"}, {"formula": "Ca2Au3Zn", "space_group": "Cm", "share_of_atoms": 0.273, "formation_energy_eV_per_atom": -0.729, "structure_is_from": "OQMD"}], "energy_above_that_mixture_meV_per_atom": -11}, "notes_on_the_results": {"notes": ["Learned potentials relaxed some other structures of this formula and put them higher, and DFT didn't calculate them, so one may still be lower.", "The relaxed crystal is itself among the listed phases, one built by analogy with a form of Ca₃Au₄Cd₄.", "No lower state came from starting with parallel spins."]}, "run_times": {"relaxation_and_ground_state": ["The learned potential PET-MAD, first guess at the structure, which DFT may not use (11 atoms): 9 s on 4 vCPUs (AMD EPYC).", "Our DFT code, r²SCAN single point, 5 runs (11 atoms): from 12 s (135 k-points, light settings) to 29 s (432 k-points) on 4 vCPUs (AMD EPYC), summing to 1.8 min.", "Our DFT code, r²SCAN relaxation, 2 runs (11 atoms): 15 s (192 k-points, 9 steps) and 17 s (432 k-points, 5 steps) on 16 vCPUs (AMD EPYC).", "Our DFT code, r²SCAN single point with band energies (11 atoms, 192 k-points, bands at 171 k-points): 21 s on 16 vCPUs (AMD EPYC).", "Our DFT code, r²SCAN single point with density of states (11 atoms, 80 k-points, 640-point k-mesh for the density of states): 10 s on 16 vCPUs (AMD EPYC).", "Our DFT code, r²SCAN+SOC single point with density of states (11 atoms, 80 k-points, 640-point k-mesh for the density of states): 32 s on 16 vCPUs (AMD EPYC).", "Together these used 33 vCPU-minutes."]}}